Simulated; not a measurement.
{"formula": "La12GeSi5", "space_group": "Immm", "property": "plasma frequency and Fermi velocity", "method": {"name": "r²SCAN", "program": "The DFT code and BoltzTraP2 26.3.1", "known_error": "In our tests on 28 metals, its plasma frequencies missed the measured ones by 13% in the median and were mostly too high, most of all in the magnets Fe and FeSn, at 1.7 and 2.6 times the measured."}, "notes": ["BoltzTraP2 interpolated the bands from 200 irreducible k-points. The sums over the Fermi surface are at 300 K, without spin–orbit coupling. The plasma frequency is Drude's, unscreened. All electrons are taken to have one mean free path λ, which isn't calculated. Correlations that make electrons heavier are left out.", "These are the figures of the magnetic order that is given, and can change much with that order."], "caution": "The crystal's structure or ground state is in some doubt; see the notes after the results.", "structure": {"cell": {"a": 9.774, "b": 10.267, "c": 10.693}, "sites": [["La", "8l", 0, 0.1986, 0.2611], ["La", "8m", 0.2849, 0, 0.178], ["La", "8n", 0.237, 0.3189, 0], ["Ge", "2a", 0, 0, 0], ["Si", "2c", 0.5, 0.5, 0], ["Si", "4h", 0, 0.3812, 0.5], ["Si", "4j", 0.5, 0, 0.3887]], "relaxed_in": "r²SCAN", "starting_structure": "a calculated one from the Alexandria database"}, "values": {"plasma_frequency_eV": 1.25, "rms_fermi_velocity_1e5_m_per_s": 1.59, "resistivity_times_mean_free_path_1e-16_ohm_m2": 55.3, "lowest_plasma_frequency_eV": 1.19, "highest_plasma_frequency_eV": 1.29, "resistivity_times_mean_free_path_along_best_axis_1e-16_ohm_m2": 50.8, "resistivity_times_mean_free_path_along_worst_axis_1e-16_ohm_m2": 59.3}, "ground_state": {"method": "r²SCAN", "program": "dft", "energy_above_hull_meV_per_atom": 48, "magnetic_order": "antiferromagnetic", "kind_of_order_is_decided_in_this_method": false}, "notes_on_the_results": {"notes": ["The plasma frequency is 1.29 eV along b, 1.26 along c and 1.19 along a, with a root mean square of 1.25. On their own k-mesh, these sums have 0.70 states per eV and atom at the Fermi level.", "The resistivity times λ is 50.8 × 10⁻¹⁶ Ω m² along b, 56.3 along a and 59.3 along c, with a harmonic mean of 55.3.", "The remaining notes are on the crystal's structure and ground state.", "The magnetic order is undecided, since the lowest states are too close to rank with confidence. DFT often gives a metal weak moments that the real one lacks, so this one's may not be real."]}, "run_times": {"this_property": ["r²SCAN single point with band energies, 5 runs (18 atoms, 192 k-points, spin-polarised): from 2.0 min (bands at 38 k-points) to 7.0 min (bands at 320 k-points) on 16 vCPUs (AMD EPYC), summing to 21 min.", "BoltzTraP2, band interpolation and Boltzmann transport, 3 runs (18 atoms): from 4 s (22 bands, 200 irreducible k-points) to 8 s (20 bands, 38 irreducible k-points) on 4 vCPUs, summing to 18 s.", "Together these used 5.5 vCPU-hours."]}}